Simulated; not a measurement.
{"formula": "Mg2SbN3", "space_group": "Cmc2_1", "property": "spin–orbit splittings at the band edges", "method": {"name": "r²SCAN with spin–orbit coupling", "program": "dft", "known_error": "In our tests on 11 semiconductors with no atom heavier than tellurium, r²SCAN's split-off energies were typically 5% under the measured ones (in Carrier and Wei, arXiv:cond-mat/0403409), while its gaps are usually too narrow, and its spin splittings have had only one test against measurement (Sakano et al., arXiv:1205.3005)."}, "notes": ["The bands, and so the gap, were made self-consistent with spin–orbit coupling, with no atom moved.", "The remaining notes are on the crystal's structure and ground state.", "The gap in r²SCAN is typically 20 to 30% too narrow, by our tests."], "structure": {"cell": {"a": 10.256, "b": 5.897, "c": 5.357}, "sites": [["Mg", "8b", 0.1703, 0.1622, 0], ["Sb", "4a", 0, 0.3245, 0.4942], ["N", "4a", 0, 0.347, 0.8752], ["N", "8b", 0.1605, 0.1745, 0.3894]], "relaxed_in": "r²SCAN", "starting_structure": "a calculated one from the Materials Project"}, "values": {"r²SCAN_gap_without_the_coupling_eV": 1.98, "r²SCAN_gap_with_the_coupling_eV": 1.98, "valence_top_at": "Γ", "conduction_bottom_at": "Γ", "valence_spin_splitting_meV": 2, "valence_spin_splitting_coefficient_α_eV_Å": "under 0.05", "conduction_spin_splitting_meV": 0, "conduction_spin_splitting_coefficient_α_eV_Å": "under 0.05"}, "ground_state": {"method": "r²SCAN", "program": "dft", "energy_above_hull_meV_per_atom": 0, "magnetic_order": "none"}, "notes_on_the_results": {"notes": ["Without the coupling, neither edge is a threefold level that lies clear of the other bands, so no split-off energy is given.", "Spins at the valence edge: the band's two branches lie 1.9 meV apart. The edge lies 0.033 Å⁻¹ from Γ, where time reversal makes them meet, and under 1 meV higher than the band there. Near Γ they have no splitting that is linear in k, or one with a coefficient under 0.05 eV Å.", "Spins at the conduction edge: the band's two branches lie within 1 meV of each other. Near Γ they have no splitting that is linear in k, or one with a coefficient under 0.05 eV Å."]}, "run_times": {"this_property": ["r²SCAN+SOC single point with band energies (12 atoms, 72 k-points, with a search for the band edges): 66 s on 16 vCPUs (AMD EPYC)."]}}